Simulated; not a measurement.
{"formula": "RbBa2PaS5", "space_group": "Immm", "property": "electric field gradients and quadrupole couplings", "method": {"name": "r²SCAN+rVV10", "program": "dft", "known_error": "In our tests on 74 crystals, 83 quadrupole couplings of various elements lay typically 10% from the measured ones, and within 25% four times in five, though small ones can be far off."}, "notes": ["The gradients are for atoms at rest. Vzz is the tensor's principal value of largest size. A coupling is the size of eQVzz/h, for the isotope's tabulated quadrupole moment Q (Stone, IAEA, INDC(NDS)-0833, 2021). A site's number counts its element's sites in the structure's order. The gradients are calculated with harder PAW data than usual, which can change the gradients at elements other than Pa by about a tenth.", "Spin–orbit coupling is left out, which can move the gradients at and beside Pa. In our tests it moved some heavy elements' by next to nothing, and Bi's in Bi₂Se₃ by over half.", "The remaining notes are on the crystal's structure and ground state.", "Few compounds of Pa have been made, so a missing competing phase is likelier than usual.", "The gap in r²SCAN+rVV10 is typically 20 to 30% too narrow, by our tests.", "With spin–orbit coupling a gap in r²SCAN+rVV10 is usually too narrow, so it needn't be nearer the real one than the gap without."], "values": {"sites": {"Rb": {"Vzz_1e21_V_per_m2": 2.99, "asymmetry": 0.45, "isotope": "87Rb", "quadrupole_coupling_size_MHz": 9.67, "highest_NQR_line_MHz": 4.99}, "Ba": {"Vzz_1e21_V_per_m2": -6.69, "asymmetry": 0.51, "isotope": "137Ba", "quadrupole_coupling_size_MHz": 38.2, "highest_NQR_line_MHz": 19.9}, "Pa": {"Vzz_1e21_V_per_m2": -15.2, "asymmetry": 0.36, "Vzz_axis": "along c"}, "S1": {"Vzz_1e21_V_per_m2": -1.61, "asymmetry": 0.12, "isotope": "33S", "quadrupole_coupling_size_MHz": 2.7, "highest_NQR_line_MHz": 1.35}, "S2": {"Vzz_1e21_V_per_m2": 2.69, "asymmetry": 0.45, "isotope": "33S", "quadrupole_coupling_size_MHz": 4.51, "highest_NQR_line_MHz": 2.33}}}, "structure": {"cell": {"a": 5.177, "b": 7.603, "c": 14.829}, "sites": [["Rb", "2a", 0, 0, 0], ["Ba", "4j", 0.5, 0, 0.2876], ["Pa", "2c", 0.5, 0.5, 0], ["S", "2d", 0.5, 0, 0.5], ["S", "8l", 0, 0.2329, 0.3686]], "relaxed_in": "r²SCAN+rVV10", "starting_structure": "a calculated one from the Alexandria database"}, "ground_state": {"method": "r²SCAN+rVV10", "program": "dft", "energy_above_hull_meV_per_atom": 17, "magnetic_order": "none"}, "run_times": {"this_property": ["r²SCAN+rVV10 single point with electric field gradients (9 atoms, 135 k-points, 800 eV cutoff): 4.3 min on 4 vCPUs (Intel Xeon)."]}}